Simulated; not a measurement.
{"formula": "InTaS2", "space_group": "P6_3/mmc", "property": "Bader charges", "method": {"name": "r²SCAN, with Bader's analysis of the density", "program": "our DFT code", "known_error": "In our tests on over 100 crystals, our DFT code's and VASP's mean charges of an element differed by 0.01 e in the median, and by about 0.3 e at most, in perchlorates, where our DFT code's match a calculation with all the electrons."}, "notes": ["A Bader charge is not an oxidation state: in a salt it's usually smaller, and in an alloy it also counts how the atoms share the space.", "Our own script averages the atoms' charges, and gives any maximum of the density on a bond between two like atoms of a non-metal or metalloid to those atoms.", "Electrons between the atoms, as in an electride, count as an atom's unless the density has a maximum there.", "The values leave out spin–orbit coupling.", "The remaining notes are on the crystal's structure and ground state.", "A crystal with this formula and space group has been made, but this one began from another, predicted structure, and needn't have the same arrangement of atoms."], "structure": {"cell": {"a": 3.314, "c": 17.609}, "sites": [["In", "2a", 0, 0, 0], ["Ta", "2c", "1/3", "2/3", 0.25], ["S", "4e", 0, 0, 0.1618]], "relaxed_in": "r²SCAN", "starting_structure": "a calculated one from the Alexandria database"}, "values": {"mean_charges_e": {"In": 0.38, "Ta": 1.71, "S": -1.04}, "mean_basin_volumes_Å3": {"In": 27.0, "Ta": 12.9, "S": 21.9}}, "ground_state": {"method": "r²SCAN", "program": "our DFT code", "energy_above_hull_meV_per_atom": 0, "magnetic_order": "none"}, "run_times": {"this_property": ["Our DFT code, r²SCAN single point with Bader charges (8 atoms, 675 k-points): 14 s on 4 vCPUs (AMD EPYC)."]}}